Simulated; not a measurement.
{"formula": "VNi5", "space_group": "C2/m", "property": "magnetic moments under pressure", "method": {"name": "r²SCAN, from cells of slightly less and more volume with the shape and atoms relaxed, at 0 K", "program": "dft", "known_error": "In our tests of r²SCAN on three strongly magnetic metals, the net moment's fall with pressure was within 12% of the measured one in two of them, but three times too small in YFe₂, and in 29 crystals whose d ln m/d ln V was 1 or more, another meta-GGA found no magnetic order in half, and typically differed by a factor of two in the rest."}, "caution": "The crystal's structure or ground state is in some doubt; see the notes after the results.", "structure": {"cell": {"a": 7.902, "b": 3.453, "c": 4.983, "beta": 109.13}, "sites": [["V", "2a", 0, 0, 0], ["Ni", "2c", 0, 0, 0.5], ["Ni", "4i", 0.3352, 0, 0.1695], ["Ni", "4i", 0.3356, 0, 0.6694]], "relaxed_in": "r²SCAN", "starting_structure": "a calculated one from the Alexandria database"}, "values": {"log_moment_slope_with_log_volume": 17.8, "hydrostatic_bulk_modulus_GPa": 229}, "ground_state": {"method": "r²SCAN", "program": "dft", "energy_above_hull_meV_per_atom": 21, "magnetic_order": "ferromagnetic", "kind_of_order_is_decided_in_this_method": false}, "notes_on_the_results": {"notes": ["With 2% less and more volume (steps of 0.02 in ln V), and the shape and atoms relaxed, in the same magnetic order, the pressure changes by +4.84 and −4.32 GPa, which is a bulk modulus of 229 GPa. Each 1% of volume changes a by 0.36%, b by 0.29% and c by 0.35%, and the angles too.", "The integral of the spin density's size, which is 0.15 μB per atom, changes by −28.27% when squeezed and by +42.96% when stretched, so d ln m/d ln V is 17.81. The net moment changes by −0.142 and +0.228 μB per formula unit.", "The remaining notes are on the crystal's structure and ground state.", "The magnetic order is undecided, since the lowest states are too close to rank with confidence. DFT often gives a metal weak moments that the real one lacks, so this one's may not be real."]}, "run_times": {"this_property": ["r²SCAN relaxation in a fixed cell, 9 runs (6 atoms, 1,470 k-points, spin-polarised): from 18 s (1 step) to 40 s (3 steps) on 16 vCPUs, summing to 4.7 min."]}}